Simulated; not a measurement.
{"step": "cyclo[CCCHCHCHCH]* → CCHCHCHCHC*", "face": "Mo₃Si(110)", "about": "Part of a network of reactions for the thermal atomic layer deposition of Mo3Si on itself. The slab was cut from the crystal at rev-vdW-DF2's lattice (a = 4.891 Å), and is 6.7 Å thick, with its lowest 44% of atoms held and Si outermost. In rev-vdW-DF2 it had the lowest surface energy of 15 endings of 5 low-index faces that aren't polar, each in its smallest cell, at chemical potentials midway between those of the film's equilibria with its two neighbouring solids. In rev-vdW-DF2's tests of this slab with Cl, CO and an adatom, a finer k-mesh than the energies' moved an energy of adsorption by up to 0.008 eV (0.5%), a wider cell (where the site was the same) by 0.005 eV (0.3%), and more held layers by 0.05 eV (3.1%), where the percentages are of those energies' mean size.", "method": "Plane-wave PAW DFT in our DFT code. rev-vdW-DF2 made the structures and vibrations, from starts that learned potentials proposed, and r²SCAN+rVV10, optB88-vdW and RPBE are single points on those structures. optB88-vdW is close kin to rev-vdW-DF2, so their agreement shows little, and RPBE has no dispersion, so it binds large fragments too weakly. A star marks what is adsorbed. Each fragment is alone in its cell on a clean face, where a film that grows is crowded and rough. Energies are electronic, with no zero-point energy unless they say so. The slab is Mo48Si24, with its lowest 32 atoms held, in a cell of 1.35 nm² by 25 Å, with a dipole correction. Its k-mesh is 2×2 shifted for structures and 3×3 shifted for energies, which are extrapolated from a Gaussian smearing of 0.2 eV. Each energy had a search for lower electronic states. rev-vdW-DF2's also tested for a magnet, and the other methods have spin only where it found one. Wavenumbers are with the slab held still, so by the reduced mass the stretch of a bond to one of its atoms is too low, by up to about half where that atom is much the lighter. Reactants and products are each at their lowest found, and apart, from runs that aren't among those timed here. Atoms count as bonded within 1.22 times the sum of their covalent radii plus 0.1 Å, and hollows of different stacking aren't told apart.", "search": "The learned potential PET-MAD began 18 scans and 40 guesses with the bonds half made, and refined the lowest, which it also tried at 24 other places. Another learned potential climbed from 32 copies of the lowest tops. DFT tried 3 of the lowest paths, and a lower one may exist. Moves between sites and conformers are taken to be faster than the step. One calculator jumped between all these structures, which is the likely cause of any warning on its trajectory's energy.", "known_errors": ["Against 15 barriers of small molecules on Ru, Rh, Ir and NiAl, derived from measurements (three are those of functionals that match molecular beams, one of them RPBE), the mean absolute error was 0.41 eV (46% of the mean size) in rev-vdW-DF2, 0.50 (55%) in r²SCAN+rVV10, 0.35 (39%) in optB88-vdW and 0.16 (18%) in RPBE. On average rev-vdW-DF2 put the 7 from the gas 0.56 eV (77%) too low, the 5 splittings on the surface 0.29 eV (31%) too low and the 3 recombinations 0.28 eV (22%) too high. In rev-vdW-DF2, 29 differences between them of over 0.2 eV (0.87 on average) were 58% off, and 86% had the right sign. So rev-vdW-DF2 missed our pass mark (0.2 eV and 25%, with differences under 50% off and 85% right in sign). RPBE met it. Trends between faces are barely tested. No measured case had a halogen, a precursor or a large ligand, or was on Mo or a silicide.", "A random 162 steps were searched again on PET-MAD alone, about three times as hard and from another seed. In rev-vdW-DF2 its top was over 0.1 eV lower (about 14% of a typical barrier) in 24, and that much higher in 11. Only 10 of the lower ones were converged saddles that lead to the products, and those were at most 0.5 eV lower.", "As a test of the program alone, VASP made r²SCAN+rVV10 single points on the same structures for 1099 steps of smaller fragments without spin. Its barriers differed from our DFT code's by a mean 0.004 eV (0.6% of their mean size), and by at most 0.03."], "outcome": "The top is a saddle that was converged on DFT's forces, with a negative curvature along its mode. DFT relaxations from its two sides gave the structures before and after it. Those could stop at 0.05 eV/Å, so either may be a shelf and no true minimum.", "top_above_the_reactants_eV": {"rev-vdW-DF2": 1.45, "r²SCAN+rVV10": 1.59, "optB88-vdW": 1.52, "RPBE": 1.54, "range": "0.14 eV, 9% of their mean size (0.14 eV without RPBE)"}, "reaction_energy_eV": {"rev-vdW-DF2": 0.32, "r²SCAN+rVV10": 0.36, "optB88-vdW": 0.56, "RPBE": 0.91, "range": "0.59 eV, 110% of their mean size (0.24 eV without RPBE)", "signs": "agree"}, "rates": {"about": "By transition-state theory, at kT/h over the highest in free energy of the top and the two sides, with no tunnelling, diffusion or count of equivalent paths. Where two fragments meet, a constant is per site, and is to be multiplied by both coverages. The adsorbate's atoms vibrate harmonically on a rigid slab, with imaginary modes and those under 50 cm⁻¹ raised to that, which understates the entropy of what is loosely bound.", "°C": [200, 300, 400], "forward": {"rev-vdW-DF2_zero_point_change_to_the_top_eV": -0.11, "rev-vdW-DF2_prefactor_over_the_top_at_300_°C_per_s": "1.1e+13", "log10_rate_constant_per_s": {"rev-vdW-DF2": [-1.4, 1.2, 3.1], "r²SCAN+rVV10": [-2.9, 0.0, 2.0], "optB88-vdW": [-2.1, 0.7, 2.6], "RPBE": [-2.3, 0.5, 2.4], "range": [1.5, 1.2, 1.1], "range_without_RPBE": [1.5, 1.2, 1.1]}}, "backward": {"rev-vdW-DF2_zero_point_change_to_the_top_eV": -0.02, "rev-vdW-DF2_prefactor_over_the_top_at_300_°C_per_s": "2.0e+14", "log10_rate_constant_per_s": {"rev-vdW-DF2": [2.3, 4.5, 6.1], "r²SCAN+rVV10": [1.2, 3.6, 5.3], "optB88-vdW": [4.2, 6.1, 7.4], "RPBE": [7.7, 8.9, 9.8], "range": [6.5, 5.3, 4.5], "range_without_RPBE": [3.0, 2.5, 2.1]}}}, "in_rev-vdW-DF2": {"apart": {"cyclo[CCCHCHCHCH]*": "C to 1 Mo; C to 1 Mo and 1 Si", "CCHCHCHCHC*": "C to 3 Mo and 1 Si; C to 1 Mo (×3); C to 1 Si; C to 2 Mo and 1 Si"}, "along_the_path": {"before": {"eV_against_the_top_on_the_structures_mesh": -0.76, "parting_C1–C2_Å": 1.49, "bonded": "C to 2 Mo and 1 Si (×2)"}, "top": {"eV_against_the_top_on_the_structures_mesh": 0.0, "parting_C1–C2_Å": 2.2, "bonded": "C to 2 Mo and 1 Si (×2)"}, "after": {"eV_against_the_top_on_the_structures_mesh": -0.58, "parting_C1–C2_Å": 2.87, "bonded": "C to 2 Mo and 1 Si (×2)"}}, "at_the_top": {"bonds_to_the_slab_Å": {"C1–Si(s)": [2.01], "C1–Mo(s)": [2.11, 2.31], "C2–Si(s)": [2.0], "C2–Mo(s)": [2.11, 2.32]}, "own_bonds_Å": {"C2–C3": 1.43, "C3–C5": 1.37, "C5–C7": 1.41, "C1–C9": 1.43, "C7–C9": 1.37}, "bader_charge_e": -1.74, "bader_charges_e": {"C1": -0.92, "C2": -0.93, "C3": -0.01, "C5": -0.0, "C7": -0.0, "C9": -0.01}, "work_function_eV": {"clean": 4.7, "with_it": 4.36}, "d_band_centre_of_the_bonded_atoms_when_clean_eV": -0.28, "largest_move_of_a_slab_atom_Å": 0.22, "wavenumbers_cm-1": "286i 79 109 125 204 220 248 284 329 489 569 585 685 783 870 915 950 957 1068 1138 1215 1229 1371 1405 1495 1570 3016 3019 3073 3088", "structure_Å": "C1 0.00 0.00 1.03; C2 -1.80 1.26 1.03; C3 -2.02 1.62 2.40; H4 -2.88 2.29 2.54; C5 -1.33 1.25 3.52; H6 -1.69 1.63 4.48; C7 -0.17 0.44 3.52; H8 0.31 0.23 4.48; C9 0.42 -0.09 2.40; H10 1.33 -0.67 2.54; Mo(s) 0.73 -1.15 -0.58; Mo(s) -0.09 1.78 -0.44; Si(s) -1.70 -0.50 0.08; Mo(s) -3.13 1.57 -0.58"}}, "run_times": ["a search for a fragment's poses with the learned potential PET-MAD (82 atoms): 485 s on 16 vCPUs (AMD EPYC).", "a search for a step's saddles with the learned potential PET-MAD (82 atoms): 494 s on 16 vCPUs (AMD EPYC).", "rev-vdW-DF2 search for a saddle and its ends in our DFT code, with the learned potential PET-MAD choosing the steps (82 atoms): 814 s on 16 vCPUs (AMD EPYC).", "rev-vdW-DF2 relaxation of a slab in our DFT code (72 atoms): 31 s on 16 vCPUs (AMD EPYC).", "rev-vdW-DF2 single point on a slab in our DFT code, with a search for lower electronic states, 3 runs (72 to 82 atoms): 15 to 274 s each on 16 vCPUs (AMD EPYC).", "r²SCAN+rVV10 single point on a slab in our DFT code, with a search for lower electronic states, 2 runs (72 to 82 atoms): 108 to 172 s each on 16 vCPUs (AMD EPYC).", "optB88-vdW single point on a slab in our DFT code, with a search for lower electronic states, 2 runs (72 to 82 atoms): 43 to 80 s each on 16 vCPUs (AMD EPYC, Intel Xeon).", "RPBE single point on a slab in our DFT code, with a search for lower electronic states, 2 runs (72 to 82 atoms): 35 to 49 s each on 16 vCPUs (AMD EPYC).", "searches for saddles and their ends with a learned potential, and not DFT (82 atoms): 7 s on one shared H100.", "rev-vdW-DF2 force constants of an adsorbate by finite differences in our DFT code, 2 runs (82 atoms): 1,870 to 1,943 s each on 16 vCPUs (Intel Xeon)."]}